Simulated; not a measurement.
{"formula": "Na2Sb4O7", "space_group": "C2/c", "property": "infrared spectrum", "method": {"name": "r²SCAN, from the harmonic vibrations at Γ and the Born charges", "program": "dft", "known_error": "In our tests of r²SCAN on 200 measured infrared and Raman lines of 41 crystals, half of the frequencies were within 1.6% and nine in ten within 7%, soft ones worst, but no intensity was compared with a measurement."}, "notes": ["By symmetry, the optical modes are 19Ag + 20Bg, seen in Raman spectra alone; and 18Au + 18Bu, seen in infrared spectra alone.", "Only a few kinds of bond are examined in naming a mode's motion, so it may also stretch others.", "The lines are at their harmonic, transverse frequencies. Stability away from Γ wasn't calculated. Intensities are areas, averaged over directions and for a mole of the formula as it's written. A relative one has the largest as 100, and is null where symmetry forbids the line. Brackets give the direction of the field that is absorbed. Only the main shares of the kinetic energy are given.", "The values leave out spin–orbit coupling.", "The remaining notes are on the crystal's structure and ground state.", "The gap in r²SCAN is typically 20 to 30% too narrow, by our tests."], "structure": {"cell": {"a": 11.259, "b": 16.712, "c": 5.688, "beta": 117}, "sites": [["Na", "8f", 0.0801, 0.0931, 0.0731], ["Sb", "8f", 0.1421, 0.2453, 0.682], ["Sb", "8f", 0.214, 0.4318, 0.2758], ["O", "4e", 0, 0.8044, 0.25], ["O", "8f", 0.1357, 0.1357, 0.4932], ["O", "8f", 0.2067, 0.3158, 0.0422], ["O", "8f", 0.1935, 0.0131, 0.8996]], "relaxed_in": "r²SCAN", "starting_structure": "a measured one from the Crystallography Open Database"}, "values": {"infrared_active_lines": 36, "strongest_line_cm-1": 283, "its_intensity_km_per_mol": 1090, "total_intensity_km_per_mol": 9140, "highest_polar_longitudinal_frequency_cm-1": 728, "lines": [{"frequency_cm-1": 36, "symmetry": "Bu (⊥ b)", "relative_intensity": 3, "raman_active": false, "kinetic_energy": "O 49%, Na 32%, Sb 20%"}, {"frequency_cm-1": 45, "symmetry": "Bg", "relative_intensity": null, "raman_active": true, "kinetic_energy": "Sb 86%"}, {"frequency_cm-1": 57, "symmetry": "Au (∥ b)", "relative_intensity": 1, "raman_active": false, "kinetic_energy": "Sb 78%, O 16%"}, {"frequency_cm-1": 57, "symmetry": "Ag", "relative_intensity": null, "raman_active": true, "kinetic_energy": "Sb 77%, O 19%"}, {"frequency_cm-1": 68, "symmetry": "Ag", "relative_intensity": null, "raman_active": true, "kinetic_energy": "Sb 81%, O 15%"}, {"frequency_cm-1": 72, "symmetry": "Bu (⊥ b)", "relative_intensity": 0, "raman_active": false, "kinetic_energy": "Sb 80%, O 17%"}, {"frequency_cm-1": 78, "symmetry": "Bg", "relative_intensity": null, "raman_active": true, "kinetic_energy": "Sb 62%, O 22%, Na 15%"}, {"frequency_cm-1": 84, "symmetry": "Bu (⊥ b)", "relative_intensity": 2, "raman_active": false, "kinetic_energy": "Sb 62%, Na 27%"}, {"frequency_cm-1": 90, "symmetry": "Au (∥ b)", "relative_intensity": 7, "raman_active": false, "kinetic_energy": "Sb 53%, Na 38%"}, {"frequency_cm-1": 98, "symmetry": "Bg", "relative_intensity": null, "raman_active": true, "kinetic_energy": "Sb 69%, Na 16%, O 15%"}, {"frequency_cm-1": 100, "symmetry": "Bu (⊥ b)", "relative_intensity": 4, "raman_active": false, "kinetic_energy": "Sb 79%, O 18%"}, {"frequency_cm-1": 113, "symmetry": "Ag", "relative_intensity": null, "raman_active": true, "kinetic_energy": "Sb 69%, O 20%"}, {"frequency_cm-1": 118, "symmetry": "Ag", "relative_intensity": null, "raman_active": true, "kinetic_energy": "Sb 44%, Na 32%, O 24%"}, {"frequency_cm-1": 119, "symmetry": "Bg", "relative_intensity": null, "raman_active": true, "kinetic_energy": "Na 52%, Sb 42%"}, {"frequency_cm-1": 120, "symmetry": "Au (∥ b)", "relative_intensity": 5, "raman_active": false, "kinetic_energy": "Sb 59%, Na 22%, O 19%"}, {"frequency_cm-1": 126, "symmetry": "Bg", "relative_intensity": null, "raman_active": true, "kinetic_energy": "Sb 67%, O 19%"}, {"frequency_cm-1": 127, "symmetry": "Au (∥ b)", "relative_intensity": 8, "raman_active": false, "kinetic_energy": "Sb 75%, O 16%"}, {"frequency_cm-1": 135, "symmetry": "Ag", "relative_intensity": null, "raman_active": true, "kinetic_energy": "Sb 72%, O 18%"}, {"frequency_cm-1": 135, "symmetry": "Au (∥ b)", "relative_intensity": 27, "raman_active": false, "kinetic_energy": "Sb 57%, O 22%, Na 21%"}, {"frequency_cm-1": 139, "symmetry": "Bu (⊥ b)", "relative_intensity": 6, "raman_active": false, "kinetic_energy": "Na 43%, Sb 31%, O 26%"}, {"frequency_cm-1": 147, "symmetry": "Bg", "relative_intensity": null, "raman_active": true, "kinetic_energy": "Sb 63%, O 31%"}, {"frequency_cm-1": 160, "symmetry": "Ag", "relative_intensity": null, "raman_active": true, "kinetic_energy": "Na 49%, Sb 36%"}, {"frequency_cm-1": 169, "symmetry": "Au (∥ b)", "relative_intensity": 41, "raman_active": false, "kinetic_energy": "Sb 57%, O 40%"}, {"frequency_cm-1": 178, "symmetry": "Bg", "relative_intensity": null, "raman_active": true, "kinetic_energy": "Na 41%, O 33%, Sb 26%"}, {"frequency_cm-1": 180, "symmetry": "Bu (⊥ b)", "relative_intensity": 23, "raman_active": false, "kinetic_energy": "Sb 55%, O 34%"}, {"frequency_cm-1": 189, "symmetry": "Bg", "relative_intensity": null, "raman_active": true, "kinetic_energy": "Sb 52%, O 33%, Na 15%"}, {"frequency_cm-1": 192, "symmetry": "Ag", "relative_intensity": null, "raman_active": true, "kinetic_energy": "O 56%, Sb 40%"}, {"frequency_cm-1": 203, "symmetry": "Ag", "relative_intensity": null, "raman_active": true, "kinetic_energy": "Sb 50%, O 35%"}, {"frequency_cm-1": 206, "symmetry": "Bu (⊥ b)", "relative_intensity": 2, "raman_active": false, "kinetic_energy": "Na 45%, O 33%, Sb 22%"}, {"frequency_cm-1": 214, "symmetry": "Au (∥ b)", "relative_intensity": 0, "raman_active": false, "kinetic_energy": "O 41%, Na 41%, Sb 18%"}, {"frequency_cm-1": 222, "symmetry": "Bu (⊥ b)", "relative_intensity": 14, "raman_active": false, "kinetic_energy": "Na 72%, O 23%"}, {"frequency_cm-1": 223, "symmetry": "Bg", "relative_intensity": null, "raman_active": true, "kinetic_energy": "Na 67%, Sb 27%"}, {"frequency_cm-1": 228, "symmetry": "Bg", "relative_intensity": null, "raman_active": true, "kinetic_energy": "Na 51%, O 28%, Sb 21%"}, {"frequency_cm-1": 231, "symmetry": "Ag", "relative_intensity": null, "raman_active": true, "kinetic_energy": "O 63%, Na 23%"}, {"frequency_cm-1": 234, "symmetry": "Au (∥ b)", "relative_intensity": 0, "raman_active": false, "kinetic_energy": "Na 78%"}, {"frequency_cm-1": 239, "symmetry": "Bu (⊥ b)", "relative_intensity": 7, "raman_active": false, "kinetic_energy": "O 81%"}, {"frequency_cm-1": 243, "symmetry": "Ag", "relative_intensity": null, "raman_active": true, "kinetic_energy": "Sb 46%, O 41%"}, {"frequency_cm-1": 253, "symmetry": "Ag", "relative_intensity": null, "raman_active": true, "kinetic_energy": "Na 73%, O 19%"}, {"frequency_cm-1": 257, "symmetry": "Au (∥ b)", "relative_intensity": 73, "raman_active": false, "kinetic_energy": "O 47%, Na 26%, Sb 26%"}, {"frequency_cm-1": 258, "symmetry": "Ag", "relative_intensity": null, "raman_active": true, "kinetic_energy": "Na 59%, O 34%"}, {"frequency_cm-1": 260, "symmetry": "Bu (⊥ b)", "relative_intensity": 31, "raman_active": false, "kinetic_energy": "O 56%, Na 32%"}, {"frequency_cm-1": 268, "symmetry": "Au (∥ b)", "relative_intensity": 0, "raman_active": false, "kinetic_energy": "O 56%, Na 30%"}, {"frequency_cm-1": 276, "symmetry": "Bg", "relative_intensity": null, "raman_active": true, "kinetic_energy": "O 73%, Sb 21%"}, {"frequency_cm-1": 283, "symmetry": "Au (∥ b)", "relative_intensity": 100, "raman_active": false, "kinetic_energy": "O 80%", "motion": "stretches Sb–O"}, {"frequency_cm-1": 291, "symmetry": "Bg", "relative_intensity": null, "raman_active": true, "kinetic_energy": "O 81%"}, {"frequency_cm-1": 321, "symmetry": "Bu (⊥ b)", "relative_intensity": 63, "raman_active": false, "kinetic_energy": "O 88%"}, {"frequency_cm-1": 327, "symmetry": "Au (∥ b)", "relative_intensity": 0, "raman_active": false, "kinetic_energy": "O 84%"}, {"frequency_cm-1": 327, "symmetry": "Bg", "relative_intensity": null, "raman_active": true, "kinetic_energy": "O 90%"}, {"frequency_cm-1": 367, "symmetry": "Bu (⊥ b)", "relative_intensity": 41, "raman_active": false, "kinetic_energy": "O 75%, Sb 21%", "motion": "stretches Sb–O"}, {"frequency_cm-1": 371, "symmetry": "Bg", "relative_intensity": null, "raman_active": true, "kinetic_energy": "O 86%"}, {"frequency_cm-1": 401, "symmetry": "Ag", "relative_intensity": null, "raman_active": true, "kinetic_energy": "O 87%", "motion": "stretches Sb–O"}, {"frequency_cm-1": 406, "symmetry": "Au (∥ b)", "relative_intensity": 1, "raman_active": false, "kinetic_energy": "O 87%", "motion": "stretches Sb–O"}, {"frequency_cm-1": 407, "symmetry": "Bu (⊥ b)", "relative_intensity": 11, "raman_active": false, "kinetic_energy": "O 90%", "motion": "stretches Sb–O"}, {"frequency_cm-1": 439, "symmetry": "Bg", "relative_intensity": null, "raman_active": true, "kinetic_energy": "O 93%", "motion": "stretches Sb–O"}, {"frequency_cm-1": 440, "symmetry": "Ag", "relative_intensity": null, "raman_active": true, "kinetic_energy": "O 92%", "motion": "stretches Sb–O"}, {"frequency_cm-1": 457, "symmetry": "Au (∥ b)", "relative_intensity": 32, "raman_active": false, "kinetic_energy": "O 87%", "motion": "stretches Sb–O"}, {"frequency_cm-1": 464, "symmetry": "Bu (⊥ b)", "relative_intensity": 48, "raman_active": false, "kinetic_energy": "O 94%", "motion": "stretches Sb–O"}, {"frequency_cm-1": 486, "symmetry": "Au (∥ b)", "relative_intensity": 0, "raman_active": false, "kinetic_energy": "O 90%", "motion": "stretches Sb–O"}, {"frequency_cm-1": 489, "symmetry": "Ag", "relative_intensity": null, "raman_active": true, "kinetic_energy": "O 88%", "motion": "stretches Sb–O"}, {"frequency_cm-1": 502, "symmetry": "Bg", "relative_intensity": null, "raman_active": true, "kinetic_energy": "O 95%", "motion": "stretches Sb–O"}, {"frequency_cm-1": 514, "symmetry": "Ag", "relative_intensity": null, "raman_active": true, "kinetic_energy": "O 96%", "motion": "stretches Sb–O"}, {"frequency_cm-1": 559, "symmetry": "Bg", "relative_intensity": null, "raman_active": true, "kinetic_energy": "O 94%", "motion": "stretches Sb–O"}, {"frequency_cm-1": 560, "symmetry": "Bu (⊥ b)", "relative_intensity": 77, "raman_active": false, "kinetic_energy": "O 91%", "motion": "stretches Sb–O"}, {"frequency_cm-1": 574, "symmetry": "Ag", "relative_intensity": null, "raman_active": true, "kinetic_energy": "O 94%", "motion": "stretches Sb–O"}, {"frequency_cm-1": 583, "symmetry": "Bu (⊥ b)", "relative_intensity": 43, "raman_active": false, "kinetic_energy": "O 93%", "motion": "stretches Sb–O"}, {"frequency_cm-1": 596, "symmetry": "Bg", "relative_intensity": null, "raman_active": true, "kinetic_energy": "O 94%", "motion": "stretches Sb–O"}, {"frequency_cm-1": 600, "symmetry": "Ag", "relative_intensity": null, "raman_active": true, "kinetic_energy": "O 93%", "motion": "stretches Sb–O"}, {"frequency_cm-1": 605, "symmetry": "Au (∥ b)", "relative_intensity": 41, "raman_active": false, "kinetic_energy": "O 92%", "motion": "stretches Sb–O"}, {"frequency_cm-1": 622, "symmetry": "Bu (⊥ b)", "relative_intensity": 56, "raman_active": false, "kinetic_energy": "O 92%", "motion": "stretches Sb–O"}, {"frequency_cm-1": 623, "symmetry": "Au (∥ b)", "relative_intensity": 29, "raman_active": false, "kinetic_energy": "O 93%", "motion": "stretches Sb–O"}, {"frequency_cm-1": 660, "symmetry": "Ag", "relative_intensity": null, "raman_active": true, "kinetic_energy": "O 92%", "motion": "stretches Sb–O"}, {"frequency_cm-1": 681, "symmetry": "Bg", "relative_intensity": null, "raman_active": true, "kinetic_energy": "O 94%", "motion": "stretches Sb–O"}, {"frequency_cm-1": 692, "symmetry": "Bu (⊥ b)", "relative_intensity": 41, "raman_active": false, "kinetic_energy": "O 95%", "motion": "stretches Sb–O"}, {"frequency_cm-1": 694, "symmetry": "Au (∥ b)", "relative_intensity": 0, "raman_active": false, "kinetic_energy": "O 93%", "motion": "stretches Sb–O"}, {"frequency_cm-1": 714, "symmetry": "Bg", "relative_intensity": null, "raman_active": true, "kinetic_energy": "O 94%", "motion": "stretches Sb–O"}]}, "ground_state": {"method": "r²SCAN", "program": "dft", "energy_above_hull_meV_per_atom": 0, "magnetic_order": "none"}, "notes_on_the_results": {"notes": ["The Born charges, as means over directions and each element's atoms, are 1.10 for Na, 3.16 for Sb and −2.12 for O. A line's dipole needn't follow from the mean Born charges, since their principal values run from 1.65 to 4.97 for Sb and from −4.14 to −0.88 for O."]}, "run_times": {"this_property": ["r²SCAN DFPT Γ-point phonons, permittivity and Born charges with their ground state (26 atoms, 24 k-points, further k-points of its own for the field's response): 2.4 min on 16 vCPUs (Intel Xeon)."]}}